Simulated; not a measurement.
{"step": "Rh(EtCp)(chd)* → Rh(EtCp)* + chd*", "abbreviations": {"EtCp": "ethylcyclopentadienyl, C7H9", "chd": "1,3-cyclohexadiene, C6H8"}, "face": "Rh(211)", "about": "Part of a network of reactions for the thermal atomic layer deposition of Rh on itself. The slab was cut from the crystal at rev-vdW-DF2's lattice (a = 3.811 Å), and is 8.4 Å thick, with its lowest 50% of atoms held. It has (111) terraces three atoms wide, between (100) steps. In rev-vdW-DF2's tests of this slab with Cl, CO and an adatom, a finer k-mesh than the energies' moved an energy of adsorption by up to 0.02 eV (1.3%), a wider cell (where the site was the same) by 0.006 eV (0.4%), and more held layers by 0.03 eV (1.7%), where the percentages are of those energies' mean size. The clean slab has no moment in rev-vdW-DF2, but r²SCAN+rVV10 has a magnetic state that is 2 meV an atom lower, which isn't used.", "method": "Plane-wave PAW DFT in our DFT code. rev-vdW-DF2 made the structures and vibrations, from starts that learned potentials proposed, and r²SCAN+rVV10, optB88-vdW and RPBE are single points on those structures. optB88-vdW is close kin to rev-vdW-DF2, so their agreement shows little, and RPBE has no dispersion, so it binds large fragments too weakly. A star marks what is adsorbed. Each fragment is alone in its cell on a clean face, where a film that grows is crowded and rough. Energies are electronic, with no zero-point energy unless they say so. The slab is Rh120, with its lowest 60 atoms held, in a cell of 1.78 nm² by 25 Å, with a dipole correction. Its k-mesh is 2×2 shifted for structures and 2×2 shifted for energies, which are extrapolated from a Gaussian smearing of 0.2 eV. Each energy had a search for lower electronic states. rev-vdW-DF2's also tested for a magnet, and the other methods have spin only where it found one. Wavenumbers are with the slab held still, so by the reduced mass the stretch of a bond to one of its atoms is too low, by up to about half where that atom is much the lighter. Reactants and products are each at their lowest found, and apart, from runs that aren't among those timed here. For a metal complex that any cycle doses, a whole silane, H2, O2, O3 and N2O, that is only among the forms in which it lands from the gas. Free molecules and solids were relaxed in rev-vdW-DF2 too, in cells and meshes of their own, and each method has one cutoff for them and the slab. Atoms count as bonded within 1.22 times the sum of their covalent radii plus 0.1 Å, and hollows of different stacking aren't told apart.", "search": "The learned potential PET-MAD began 32 scans, and refined the lowest, which it also tried at 24 other places. Another learned potential climbed from 32 copies of the lowest tops. DFT tried 1 of the lowest paths, and a lower one may exist. Moves between sites and conformers are taken to be faster than the step. One calculator jumped between all these structures, which is the likely cause of any warning on its trajectory's energy.", "known_errors": ["Against 15 barriers of small molecules on Ru, Rh, Ir and NiAl, derived from measurements (three are those of functionals that match molecular beams, one of them RPBE), the mean absolute error was 0.41 eV (46% of the mean size) in rev-vdW-DF2, 0.50 (55%) in r²SCAN+rVV10, 0.35 (39%) in optB88-vdW and 0.16 (18%) in RPBE. On average rev-vdW-DF2 put the 7 from the gas 0.56 eV (77%) too low, the 5 splittings on the surface 0.29 eV (31%) too low and the 3 recombinations 0.28 eV (22%) too high. In rev-vdW-DF2, 29 differences between them of over 0.2 eV (0.87 on average) were 58% off, and 86% had the right sign. So rev-vdW-DF2 missed our pass mark (0.2 eV and 25%, with differences under 50% off and 85% right in sign). RPBE met it. Trends between faces are barely tested. No measured case had a halogen, a precursor or a large ligand, or was on Mo or a silicide.", "In all 26 whole reactions that were checked against tabulated enthalpies (of metal halides, carbonyls and RuO₄), all four methods put the way from the gaseous precursor to the film too far uphill, by a mean 1.6 to 1.9 eV a molecule (47% to 57% of the mean size). Their spread doesn't show this error, and how it's shared among the steps is unknown.", "A random 162 steps were searched again on PET-MAD alone, about three times as hard and from another seed. In rev-vdW-DF2 its top was over 0.1 eV lower (about 14% of a typical barrier) in 24, and that much higher in 11. Only 10 of the lower ones were converged saddles that lead to the products, and those were at most 0.5 eV lower.", "As a test of the program alone, VASP made r²SCAN+rVV10 single points on the same structures for 1099 steps of smaller fragments without spin. Its barriers differed from our DFT code's by a mean 0.004 eV (0.6% of their mean size), and by at most 0.03."], "outcome": "The top is a saddle that was converged on DFT's forces, with a negative curvature along its mode. DFT relaxations from its two sides gave the structures before and after it. Those could stop at 0.05 eV/Å, so either may be a shelf and no true minimum. It's the highest point of a path of several stages, not all of which DFT followed.", "top_above_the_reactants_eV": {"rev-vdW-DF2": 0.13, "r²SCAN+rVV10": 0.15, "optB88-vdW": 0.06, "RPBE": 0.04, "range": "0.11 eV, of values near zero (0.09 eV without RPBE)"}, "top_above_the_free_molecule_eV": {"rev-vdW-DF2": -3.49, "r²SCAN+rVV10": -4.09, "optB88-vdW": -3.5, "RPBE": -0.41, "range": "3.68 eV, 128% of their mean size (0.60 eV without RPBE)", "signs": "agree"}, "reaction_energy_eV": {"rev-vdW-DF2": -1.78, "r²SCAN+rVV10": -1.86, "optB88-vdW": -1.83, "RPBE": -2.2, "range": "0.42 eV, 22% of their mean size (0.08 eV without RPBE)", "signs": "agree"}, "rates": {"about": "By transition-state theory, at kT/h over the highest in free energy of the top and the two sides, with no tunnelling, diffusion or count of equivalent paths. Where two fragments meet, a constant is per site, and is to be multiplied by both coverages. The adsorbate's atoms vibrate harmonically on a rigid slab, with imaginary modes and those under 50 cm⁻¹ raised to that, which understates the entropy of what is loosely bound.", "°C": [200, 300, 400], "forward": {"rev-vdW-DF2_zero_point_change_to_the_top_eV": -0.05, "rev-vdW-DF2_prefactor_over_the_top_at_300_°C_per_s": "2.1e+13", "log10_rate_constant_per_s": {"rev-vdW-DF2": [12.4, 12.6, 12.8], "r²SCAN+rVV10": [12.2, 12.5, 12.7], "optB88-vdW": [13.0, 13.1, 13.1], "RPBE": [13.0, 13.1, 13.1], "range": [0.8, 0.6, 0.4], "range_without_RPBE": [0.8, 0.6, 0.4]}}, "backward": {"rev-vdW-DF2_zero_point_change_to_the_top_eV": -0.15, "rev-vdW-DF2_prefactor_over_the_top_at_300_°C_per_s": "9.7e+12", "log10_rate_constant_per_s": {"rev-vdW-DF2": [-5.9, -2.5, -0.2], "r²SCAN+rVV10": [-6.9, -3.4, -0.9], "optB88-vdW": [-5.7, -2.4, -0.1], "RPBE": [-9.7, -5.7, -2.9], "range": [4.0, 3.3, 2.8], "range_without_RPBE": [1.2, 1.0, 0.8]}}, "from_the_gas": {"about": "Of an ideal gas that is trapped at every collision, and then either leaves or takes this step, on 15 sites a nm².", "collisions_per_site_and_s_at_10_Pa": [4900.0, 4400.0, 4100.0], "log10_chance_per_collision": {"rev-vdW-DF2": [0.0, 0.0, 0.0], "r²SCAN+rVV10": [0.0, 0.0, 0.0], "optB88-vdW": [0.0, 0.0, 0.0], "RPBE": [-0.4, -1.1, -1.6], "range": [0.4, 1.1, 1.6], "range_without_RPBE": [0.0, 0.0, 0.0]}}}, "in_rev-vdW-DF2": {"apart": {"Rh(EtCp)(chd)*": "Rh to 5 Rh; C to 1 Rh (×4); C to 2 Rh", "Rh(EtCp)*": "Rh to 5 Rh; C to 1 Rh (×4)", "chd*": "C to 1 Rh (×4)"}, "along_the_path": {"before": {"eV_against_the_top_on_the_structures_mesh": -0.13, "parting_Rh1–C30_Å": 2.22, "bonded": "Rh to 5 Rh; C to 1 Rh (×4); C to 2 Rh"}, "top": {"eV_against_the_top_on_the_structures_mesh": 0.0, "parting_Rh1–C30_Å": 2.62, "bonded": "Rh to 5 Rh; C to 1 Rh (×3); C to 2 Rh (×2); H to 1 Rh"}, "after": {"eV_against_the_top_on_the_structures_mesh": -0.59, "parting_Rh1–C30_Å": 3.29, "bonded": "Rh to 5 Rh; C to 1 Rh (×5); C to 2 Rh; H to 1 Rh"}}, "at_the_top": {"bonds_to_the_slab_Å": {"Rh1–Rh(s)": [2.59, 2.62, 2.67, 2.7, 2.7], "C9–Rh(s)": [2.14], "C10–Rh(s)": [2.27, 2.45], "C18–Rh(s)": [2.28], "C20–Rh(s)": [2.45, 2.49], "C22–Rh(s)": [2.12], "H28–Rh(s)": [2.0]}, "own_bonds_Å": {"C2–C6": 1.53, "C6–C9": 1.51, "C9–C10": 1.48, "C10–C12": 1.43, "Rh1–C14": 2.29, "C12–C14": 1.41, "Rh1–C16": 2.18, "C9–C16": 1.48, "C14–C16": 1.45, "C18–C20": 1.45, "C20–C22": 1.45, "C22–C24": 1.52, "C24–C27": 1.54, "C27–H28": 1.14, "C18–C30": 1.41, "C27–C30": 1.5}, "bader_charge_e": -0.17, "bader_charges_e": {"Rh1": 0.14, "C2": 0.02, "C6": 0.07, "C9": -0.07, "C10": -0.16, "C12": -0.02, "C14": -0.09, "C16": -0.11, "C18": -0.07, "C20": -0.13, "C22": -0.08, "C24": 0.05, "C27": 0.03, "C30": -0.09}, "work_function_eV": {"clean": 5.14, "with_it": 4.26}, "d_band_centre_of_the_bonded_atoms_when_clean_eV": -1.74, "largest_move_of_a_slab_atom_Å": 0.15, "wavenumbers_cm-1": "115i 55 60 76 85 96 101 133 134 149 154 160 177 190 213 249 257 301 319 323 354 398 462 492 504 537 560 582 661 684 704 734 759 774 778 803 823 842 850 859 885 895 920 944 960 971 986 996 1032 1037 1037 1047 1078 1079 1112 1128 1172 1188 1218 1229 1252 1269 1309 1310 1327 1341 1351 1354 1355 1364 1365 1408 1416 1423 1425 1432 2399 2731 2779 2864 2874 2876 2937 2951 2959 2967 2968 2970 2989 3003 3058 3092 3109", "structure_Å": "Rh1 0.00 0.00 0.82; C2 -4.11 -0.69 2.89; H3 -5.00 -0.88 3.50; H4 -4.33 -1.02 1.86; H5 -3.29 -1.33 3.27; C6 -3.73 0.79 2.91; H7 -4.55 1.38 2.47; H8 -3.64 1.12 3.97; C9 -2.44 1.15 2.22; C10 -2.13 2.55 1.88; H11 -2.87 3.36 2.10; C12 -0.73 2.76 2.06; H13 -0.21 3.71 1.90; C14 -0.12 1.56 2.49; H15 0.89 1.51 2.89; C16 -1.15 0.54 2.59; H17 -1.11 -0.30 3.29; C18 1.79 -2.71 1.46; H19 0.83 -3.21 1.30; C20 2.97 -3.54 1.42; H21 2.77 -4.64 1.36; C22 4.22 -3.11 2.01; H23 4.83 -3.93 2.42; C24 4.13 -1.91 2.94; H25 5.11 -1.43 3.07; H26 3.85 -2.31 3.94; C27 3.09 -0.85 2.53; H28 3.53 -0.20 1.71; H29 2.93 -0.13 3.35; C30 1.79 -1.44 2.07; H31 0.85 -1.12 2.55; Rh(s) -0.24 1.38 -1.40; Rh(s) 0.27 -1.30 -1.40; Rh(s) 2.15 0.50 -0.68; Rh(s) -2.44 0.90 0.09; Rh(s) -1.88 -1.76 0.02; Rh(s) -2.99 3.57 0.05; Rh(s) 2.62 -2.18 -0.60; Rh(s) 3.24 -4.84 -0.70; Rh(s) 5.11 -3.01 0.09; Rh(s) 4.57 -0.36 0.00"}}, "notes": ["Whatever has over nine atoms other than H is in a wider cell than the rest. Each energy is taken against its own cell's clean slab."], "doubts": ["Some of these results are doubtful; see the notes after them."], "notes_on_the_results": {"doubts": ["Rh(EtCp)(chd)* has a ring that lies on the slab, and holds its Rh by only one carbon, so it's well on the way to splitting.", "Rh(EtCp)* has a ring that lies on the slab, and holds its Rh by only one carbon, so it's well on the way to splitting."]}, "run_times": ["a search for a fragment's poses with the learned potential PET-MAD (151 atoms): 2,870 s on 16 vCPUs (Intel Xeon).", "a search for a step's saddles with the learned potential PET-MAD (151 atoms): 4,608 s on 16 vCPUs (AMD EPYC).", "rev-vdW-DF2 search for a saddle and its ends in our DFT code, with the learned potential PET-MAD choosing the steps (151 atoms): 12,493 s on 16 vCPUs (Intel Xeon).", "rev-vdW-DF2 relaxation of a slab in our DFT code (120 atoms): 124 s on 16 vCPUs (AMD EPYC).", "rev-vdW-DF2 single point on a slab in our DFT code, with a search for lower electronic states, 3 runs (120 to 151 atoms): 351 to 678 s each on 16 vCPUs (AMD EPYC, Intel Xeon).", "r²SCAN+rVV10 single point on a slab in our DFT code, with a search for lower electronic states, 2 runs (120 to 151 atoms): 295 to 336 s each on 16 vCPUs (AMD EPYC).", "optB88-vdW single point on a slab in our DFT code, with a search for lower electronic states, 2 runs (120 to 151 atoms): 85 to 180 s each on 16 vCPUs (AMD EPYC, Intel Xeon).", "RPBE single point on a slab in our DFT code, with a search for lower electronic states, 2 runs (120 to 151 atoms): 147 to 174 s each on 16 vCPUs (Intel Xeon).", "searches for saddles and their ends with a learned potential, and not DFT (151 atoms): 47 s on one shared H100.", "rev-vdW-DF2 force constants of an adsorbate by finite differences in our DFT code, 6 runs (151 atoms): 1,540 to 5,610 s each on 16 vCPUs (AMD EPYC, Intel Xeon)."]}